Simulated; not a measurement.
{"formula": "Al2GeO5", "space_group": "Pnnm", "property": "shifts of the vibrations at Γ with pressure", "method": {"name": "harmonic modes at Γ, from force constants by perturbation theory in r²SCAN, in cells with 2% less and more volume, with the shape and atoms relaxed", "program": "The DFT code, with our own scripts for the modes and their slopes", "known_error": "In our tests on 14 insulators without moments, half of 62 measured slopes, all under 10 cm⁻¹ per GPa, were met within 0.4, and nine in ten within 1.1."}, "notes": ["A Grüneisen parameter is −d ln ν/d ln V, and a slope is that times the frequency over the bulk modulus, both at zero pressure and 0 K.", "A line whose frequency is imaginary or zero is given no shift.", "In our tests, two codes' Grüneisen parameters differed by up to 0.15 for lines above 170 cm⁻¹, and mostly by up to 0.4 for those from 90 to 150, and none under 90 was compared. For a line near 90 cm⁻¹ that pressure softens fast, they were −5.9 and −4.4.", "Polar modes are taken at their transverse frequencies.", "A negative frequency is an imaginary one.", "The remaining notes are on the crystal's structure and ground state.", "The gap in r²SCAN is typically 20 to 30% too narrow, by our tests."], "caution": "Some of these results are doubtful; see the notes after them.", "values": {"highest_mode_slope_cm-1_per_GPa": 5.5, "highest_mode_gruneisen_parameter": 0.81, "least_gruneisen_parameter_of_modes_from_50_cm-1": -3.8, "modes": [{"frequency_cm-1": -26, "symmetry": "B3g", "allowed_in": "Raman", "gruneisen_parameter": null, "slope_cm-1_per_GPa": null, "kinetic_energy_and_motion": "O 82%, Ge 16%"}, {"frequency_cm-1": 130, "symmetry": "B1u", "allowed_in": "infrared", "gruneisen_parameter": -3.8, "slope_cm-1_per_GPa": -3.3, "kinetic_energy_and_motion": "O 90%"}, {"frequency_cm-1": 139, "symmetry": "B2g", "allowed_in": "Raman", "gruneisen_parameter": 1.7, "slope_cm-1_per_GPa": 1.6, "kinetic_energy_and_motion": "Ge 58%, Al 21%, O 20%"}, {"frequency_cm-1": 158, "symmetry": "B2u", "allowed_in": "infrared", "gruneisen_parameter": 2.0, "slope_cm-1_per_GPa": 2.1, "kinetic_energy_and_motion": "Ge 57%, Al 23%, O 21%"}, {"frequency_cm-1": 161, "symmetry": "Au", "allowed_in": "neither Raman nor infrared", "gruneisen_parameter": -0.4, "slope_cm-1_per_GPa": -0.4, "kinetic_energy_and_motion": "Ge 47%, O 31%, Al 22%"}, {"frequency_cm-1": 166, "symmetry": "B3g", "allowed_in": "Raman", "gruneisen_parameter": 0.3, "slope_cm-1_per_GPa": 0.3, "kinetic_energy_and_motion": "Ge 44%, O 42%"}, {"frequency_cm-1": 172, "symmetry": "B3u", "allowed_in": "infrared", "gruneisen_parameter": 1.8, "slope_cm-1_per_GPa": 2.1, "kinetic_energy_and_motion": "Ge 49%, Al 27%, O 24%"}, {"frequency_cm-1": 180, "symmetry": "B2g", "allowed_in": "Raman", "gruneisen_parameter": 2.96, "slope_cm-1_per_GPa": 3.6, "kinetic_energy_and_motion": "O 63%, Al 37%"}, {"frequency_cm-1": 196, "symmetry": "Ag", "allowed_in": "Raman", "gruneisen_parameter": 0.72, "slope_cm-1_per_GPa": 0.9, "kinetic_energy_and_motion": "Ge 70%, O 25%"}, {"frequency_cm-1": 206, "symmetry": "B3u", "allowed_in": "infrared", "gruneisen_parameter": 0.78, "slope_cm-1_per_GPa": 1.1, "kinetic_energy_and_motion": "Ge 35%, Al 35%, O 30%"}, {"frequency_cm-1": 209, "symmetry": "B2u", "allowed_in": "infrared", "gruneisen_parameter": 0.08, "slope_cm-1_per_GPa": 0.1, "kinetic_energy_and_motion": "O 59%, Al 33%"}, {"frequency_cm-1": 211, "symmetry": "B3g", "allowed_in": "Raman", "gruneisen_parameter": 6.95, "slope_cm-1_per_GPa": 9.8, "kinetic_energy_and_motion": "Al 95%; stretches Al–O"}, {"frequency_cm-1": 211, "symmetry": "B1g", "allowed_in": "Raman", "gruneisen_parameter": 0.17, "slope_cm-1_per_GPa": 0.2, "kinetic_energy_and_motion": "Ge 62%, O 36%"}, {"frequency_cm-1": 214, "symmetry": "Au", "allowed_in": "neither Raman nor infrared", "gruneisen_parameter": 0.62, "slope_cm-1_per_GPa": 0.9, "kinetic_energy_and_motion": "Al 48%, O 43%"}, {"frequency_cm-1": 223, "symmetry": "B2g", "allowed_in": "Raman", "gruneisen_parameter": 2.44, "slope_cm-1_per_GPa": 3.7, "kinetic_energy_and_motion": "O 63%, Al 37%"}, {"frequency_cm-1": 231, "symmetry": "Ag", "allowed_in": "Raman", "gruneisen_parameter": 0.65, "slope_cm-1_per_GPa": 1.0, "kinetic_energy_and_motion": "Ge 64%, O 31%"}, {"frequency_cm-1": 244, "symmetry": "Au", "allowed_in": "neither Raman nor infrared", "gruneisen_parameter": -0.19, "slope_cm-1_per_GPa": -0.3, "kinetic_energy_and_motion": "O 89%"}, {"frequency_cm-1": 252, "symmetry": "B3u", "allowed_in": "infrared", "gruneisen_parameter": 1.34, "slope_cm-1_per_GPa": 2.3, "kinetic_energy_and_motion": "O 68%, Al 22%"}, {"frequency_cm-1": 253, "symmetry": "B1g", "allowed_in": "Raman", "gruneisen_parameter": 0.52, "slope_cm-1_per_GPa": 0.9, "kinetic_energy_and_motion": "Ge 53%, O 45%"}, {"frequency_cm-1": 256, "symmetry": "B1u", "allowed_in": "infrared", "gruneisen_parameter": 0.62, "slope_cm-1_per_GPa": 1.1, "kinetic_energy_and_motion": "O 46%, Al 32%, Ge 22%"}, {"frequency_cm-1": 262, "symmetry": "B2u", "allowed_in": "infrared", "gruneisen_parameter": 2.65, "slope_cm-1_per_GPa": 4.7, "kinetic_energy_and_motion": "Al 45%, O 39%, Ge 17%"}, {"frequency_cm-1": 280, "symmetry": "B2g", "allowed_in": "Raman", "gruneisen_parameter": 0.12, "slope_cm-1_per_GPa": 0.2, "kinetic_energy_and_motion": "O 57%, Al 39%"}, {"frequency_cm-1": 285, "symmetry": "B3g", "allowed_in": "Raman", "gruneisen_parameter": 0.17, "slope_cm-1_per_GPa": 0.3, "kinetic_energy_and_motion": "O 60%, Al 32%"}, {"frequency_cm-1": 287, "symmetry": "Au", "allowed_in": "neither Raman nor infrared", "gruneisen_parameter": 0.44, "slope_cm-1_per_GPa": 0.8, "kinetic_energy_and_motion": "O 84%"}, {"frequency_cm-1": 294, "symmetry": "Ag", "allowed_in": "Raman", "gruneisen_parameter": 1.27, "slope_cm-1_per_GPa": 2.5, "kinetic_energy_and_motion": "O 75%, Al 18%"}, {"frequency_cm-1": 295, "symmetry": "B3u", "allowed_in": "infrared", "gruneisen_parameter": 1.73, "slope_cm-1_per_GPa": 3.4, "kinetic_energy_and_motion": "Al 46%, O 44%"}, {"frequency_cm-1": 299, "symmetry": "B1g", "allowed_in": "Raman", "gruneisen_parameter": 0.22, "slope_cm-1_per_GPa": 0.4, "kinetic_energy_and_motion": "O 54%, Ge 42%"}, {"frequency_cm-1": 322, "symmetry": "B1g", "allowed_in": "Raman", "gruneisen_parameter": 1.34, "slope_cm-1_per_GPa": 2.9, "kinetic_energy_and_motion": "O 79%, Al 15%"}, {"frequency_cm-1": 329, "symmetry": "Ag", "allowed_in": "Raman", "gruneisen_parameter": 0.36, "slope_cm-1_per_GPa": 0.8, "kinetic_energy_and_motion": "O 58%, Al 31%"}, {"frequency_cm-1": 336, "symmetry": "B1u", "allowed_in": "infrared", "gruneisen_parameter": 0.94, "slope_cm-1_per_GPa": 2.1, "kinetic_energy_and_motion": "O 73%"}, {"frequency_cm-1": 340, "symmetry": "B2u", "allowed_in": "infrared", "gruneisen_parameter": 0.9, "slope_cm-1_per_GPa": 2.1, "kinetic_energy_and_motion": "O 55%, Al 41%"}, {"frequency_cm-1": 342, "symmetry": "B2g", "allowed_in": "Raman", "gruneisen_parameter": 1.19, "slope_cm-1_per_GPa": 2.7, "kinetic_energy_and_motion": "O 49%, Al 41%"}, {"frequency_cm-1": 346, "symmetry": "B3u", "allowed_in": "infrared", "gruneisen_parameter": 0.84, "slope_cm-1_per_GPa": 2.0, "kinetic_energy_and_motion": "O 59%, Al 32%"}, {"frequency_cm-1": 351, "symmetry": "B1g", "allowed_in": "Raman", "gruneisen_parameter": 1.81, "slope_cm-1_per_GPa": 4.3, "kinetic_energy_and_motion": "Al 64%, O 36%"}, {"frequency_cm-1": 357, "symmetry": "B3g", "allowed_in": "Raman", "gruneisen_parameter": 0.8, "slope_cm-1_per_GPa": 1.9, "kinetic_energy_and_motion": "O 59%, Al 41%"}, {"frequency_cm-1": 360, "symmetry": "Ag", "allowed_in": "Raman", "gruneisen_parameter": 0.77, "slope_cm-1_per_GPa": 1.9, "kinetic_energy_and_motion": "O 60%, Al 31%"}, {"frequency_cm-1": 362, "symmetry": "Ag", "allowed_in": "Raman", "gruneisen_parameter": 1.31, "slope_cm-1_per_GPa": 3.2, "kinetic_energy_and_motion": "O 91%"}, {"frequency_cm-1": 364, "symmetry": "B2u", "allowed_in": "infrared", "gruneisen_parameter": 0.78, "slope_cm-1_per_GPa": 1.9, "kinetic_energy_and_motion": "O 55%, Ge 29%, Al 16%"}, {"frequency_cm-1": 382, "symmetry": "B1u", "allowed_in": "infrared", "gruneisen_parameter": 0.61, "slope_cm-1_per_GPa": 1.6, "kinetic_energy_and_motion": "O 85%"}, {"frequency_cm-1": 389, "symmetry": "B2u", "allowed_in": "infrared", "gruneisen_parameter": 0.77, "slope_cm-1_per_GPa": 2.0, "kinetic_energy_and_motion": "O 48%, Al 46%"}, {"frequency_cm-1": 393, "symmetry": "B3u", "allowed_in": "infrared", "gruneisen_parameter": 1.58, "slope_cm-1_per_GPa": 4.2, "kinetic_energy_and_motion": "O 71%, Al 25%; stretches Al–O"}, {"frequency_cm-1": 401, "symmetry": "B2g", "allowed_in": "Raman", "gruneisen_parameter": 0.9, "slope_cm-1_per_GPa": 2.4, "kinetic_energy_and_motion": "Al 54%, O 45%; stretches Al–O"}, {"frequency_cm-1": 406, "symmetry": "B3g", "allowed_in": "Raman", "gruneisen_parameter": 1.41, "slope_cm-1_per_GPa": 3.8, "kinetic_energy_and_motion": "O 64%, Al 33%; stretches Al–O"}, {"frequency_cm-1": 415, "symmetry": "B1g", "allowed_in": "Raman", "gruneisen_parameter": 0.84, "slope_cm-1_per_GPa": 2.4, "kinetic_energy_and_motion": "O 71%, Al 23%"}, {"frequency_cm-1": 416, "symmetry": "B3g", "allowed_in": "Raman", "gruneisen_parameter": 0.59, "slope_cm-1_per_GPa": 1.6, "kinetic_energy_and_motion": "O 69%, Al 25%; stretches Al–O"}, {"frequency_cm-1": 419, "symmetry": "B2u", "allowed_in": "infrared", "gruneisen_parameter": 1.74, "slope_cm-1_per_GPa": 4.9, "kinetic_energy_and_motion": "O 71%, Al 19%; stretches Al–O"}, {"frequency_cm-1": 423, "symmetry": "B2g", "allowed_in": "Raman", "gruneisen_parameter": 0.88, "slope_cm-1_per_GPa": 2.5, "kinetic_energy_and_motion": "O 85%; stretches Al–O"}, {"frequency_cm-1": 432, "symmetry": "Au", "allowed_in": "neither Raman nor infrared", "gruneisen_parameter": 0.89, "slope_cm-1_per_GPa": 2.6, "kinetic_energy_and_motion": "O 67%, Al 29%"}, {"frequency_cm-1": 469, "symmetry": "B3u", "allowed_in": "infrared", "gruneisen_parameter": 0.65, "slope_cm-1_per_GPa": 2.0, "kinetic_energy_and_motion": "O 48%, Al 40%"}, {"frequency_cm-1": 493, "symmetry": "Ag", "allowed_in": "Raman", "gruneisen_parameter": 0.89, "slope_cm-1_per_GPa": 3.0, "kinetic_energy_and_motion": "Al 48%, O 43%"}, {"frequency_cm-1": 494, "symmetry": "B1g", "allowed_in": "Raman", "gruneisen_parameter": 0.6, "slope_cm-1_per_GPa": 2.0, "kinetic_energy_and_motion": "Al 50%, O 47%"}, {"frequency_cm-1": 501, "symmetry": "B3u", "allowed_in": "infrared", "gruneisen_parameter": 1.1, "slope_cm-1_per_GPa": 3.7, "kinetic_energy_and_motion": "O 55%, Al 45%"}, {"frequency_cm-1": 522, "symmetry": "B2u", "allowed_in": "infrared", "gruneisen_parameter": 1.18, "slope_cm-1_per_GPa": 4.2, "kinetic_energy_and_motion": "O 49%, Al 48%"}, {"frequency_cm-1": 527, "symmetry": "Au", "allowed_in": "neither Raman nor infrared", "gruneisen_parameter": 1.41, "slope_cm-1_per_GPa": 5.0, "kinetic_energy_and_motion": "O 74%, Al 22%; stretches Al–O"}, {"frequency_cm-1": 534, "symmetry": "B1u", "allowed_in": "infrared", "gruneisen_parameter": 0.92, "slope_cm-1_per_GPa": 3.3, "kinetic_energy_and_motion": "Al 51%, O 38%; stretches Al–O"}, {"frequency_cm-1": 537, "symmetry": "Ag", "allowed_in": "Raman", "gruneisen_parameter": 1.27, "slope_cm-1_per_GPa": 4.6, "kinetic_energy_and_motion": "O 80%, Al 20%; stretches Al–O"}, {"frequency_cm-1": 546, "symmetry": "Au", "allowed_in": "neither Raman nor infrared", "gruneisen_parameter": 0.78, "slope_cm-1_per_GPa": 2.9, "kinetic_energy_and_motion": "O 55%, Al 45%; stretches Al–O"}, {"frequency_cm-1": 550, "symmetry": "B1u", "allowed_in": "infrared", "gruneisen_parameter": 0.87, "slope_cm-1_per_GPa": 3.2, "kinetic_energy_and_motion": "Al 52%, O 47%; stretches Al–O"}, {"frequency_cm-1": 572, "symmetry": "B2g", "allowed_in": "Raman", "gruneisen_parameter": 1.38, "slope_cm-1_per_GPa": 5.3, "kinetic_energy_and_motion": "O 45%, Al 44%; stretches Al–O"}, {"frequency_cm-1": 574, "symmetry": "B3g", "allowed_in": "Raman", "gruneisen_parameter": 1.41, "slope_cm-1_per_GPa": 5.4, "kinetic_energy_and_motion": "O 51%, Al 41%; stretches Al–O"}, {"frequency_cm-1": 574, "symmetry": "B3u", "allowed_in": "infrared", "gruneisen_parameter": 2.08, "slope_cm-1_per_GPa": 8.0, "kinetic_energy_and_motion": "O 68%, Al 31%; stretches Al–O"}, {"frequency_cm-1": 578, "symmetry": "B2u", "allowed_in": "infrared", "gruneisen_parameter": 1.62, "slope_cm-1_per_GPa": 6.3, "kinetic_energy_and_motion": "O 72%, Al 27%; stretches Al–O"}, {"frequency_cm-1": 588, "symmetry": "B1g", "allowed_in": "Raman", "gruneisen_parameter": 1.02, "slope_cm-1_per_GPa": 4.0, "kinetic_energy_and_motion": "Al 50%, O 49%; stretches Al–O"}, {"frequency_cm-1": 599, "symmetry": "B3g", "allowed_in": "Raman", "gruneisen_parameter": 0.67, "slope_cm-1_per_GPa": 2.7, "kinetic_energy_and_motion": "O 83%; stretches Al–O"}, {"frequency_cm-1": 599, "symmetry": "B2g", "allowed_in": "Raman", "gruneisen_parameter": 0.73, "slope_cm-1_per_GPa": 3.0, "kinetic_energy_and_motion": "O 89%; stretches Al–O"}, {"frequency_cm-1": 604, "symmetry": "Ag", "allowed_in": "Raman", "gruneisen_parameter": 1.01, "slope_cm-1_per_GPa": 4.1, "kinetic_energy_and_motion": "Al 77%, O 21%; stretches Al–O"}, {"frequency_cm-1": 614, "symmetry": "B1g", "allowed_in": "Raman", "gruneisen_parameter": 1.13, "slope_cm-1_per_GPa": 4.7, "kinetic_energy_and_motion": "Al 54%, O 44%; stretches Al–O"}, {"frequency_cm-1": 638, "symmetry": "B1u", "allowed_in": "infrared", "gruneisen_parameter": 1.01, "slope_cm-1_per_GPa": 4.3, "kinetic_energy_and_motion": "O 96%; stretches Al–O"}, {"frequency_cm-1": 645, "symmetry": "Ag", "allowed_in": "Raman", "gruneisen_parameter": 0.93, "slope_cm-1_per_GPa": 4.0, "kinetic_energy_and_motion": "Al 46%, O 42%; stretches Al–O"}, {"frequency_cm-1": 650, "symmetry": "Au", "allowed_in": "neither Raman nor infrared", "gruneisen_parameter": 0.77, "slope_cm-1_per_GPa": 3.4, "kinetic_energy_and_motion": "O 74%, Al 21%; stretches Al–O"}, {"frequency_cm-1": 651, "symmetry": "B2u", "allowed_in": "infrared", "gruneisen_parameter": 1.21, "slope_cm-1_per_GPa": 5.3, "kinetic_energy_and_motion": "O 60%, Al 38%; stretches Al–O"}, {"frequency_cm-1": 667, "symmetry": "B1g", "allowed_in": "Raman", "gruneisen_parameter": 0.92, "slope_cm-1_per_GPa": 4.1, "kinetic_energy_and_motion": "O 80%, Al 15%; stretches Al–O"}, {"frequency_cm-1": 668, "symmetry": "B3u", "allowed_in": "infrared", "gruneisen_parameter": 0.96, "slope_cm-1_per_GPa": 4.3, "kinetic_energy_and_motion": "O 55%, Al 34%; stretches Al–O"}, {"frequency_cm-1": 716, "symmetry": "B2u", "allowed_in": "infrared", "gruneisen_parameter": 1.04, "slope_cm-1_per_GPa": 5.0, "kinetic_energy_and_motion": "O 73%; stretches Al–O"}, {"frequency_cm-1": 741, "symmetry": "B3u", "allowed_in": "infrared", "gruneisen_parameter": 1.17, "slope_cm-1_per_GPa": 5.8, "kinetic_energy_and_motion": "O 85%; stretches Al–O and Ge–O"}, {"frequency_cm-1": 748, "symmetry": "B2u", "allowed_in": "infrared", "gruneisen_parameter": 1.04, "slope_cm-1_per_GPa": 5.2, "kinetic_energy_and_motion": "O 85%; stretches Ge–O and Al–O"}, {"frequency_cm-1": 753, "symmetry": "B3u", "allowed_in": "infrared", "gruneisen_parameter": 1.03, "slope_cm-1_per_GPa": 5.2, "kinetic_energy_and_motion": "O 78%, Al 17%; stretches Al–O"}, {"frequency_cm-1": 770, "symmetry": "Ag", "allowed_in": "Raman", "gruneisen_parameter": 1.12, "slope_cm-1_per_GPa": 5.8, "kinetic_energy_and_motion": "O 93%; stretches Al–O"}, {"frequency_cm-1": 774, "symmetry": "B1g", "allowed_in": "Raman", "gruneisen_parameter": 1.15, "slope_cm-1_per_GPa": 6.0, "kinetic_energy_and_motion": "O 91%; stretches Al–O"}, {"frequency_cm-1": 794, "symmetry": "Au", "allowed_in": "neither Raman nor infrared", "gruneisen_parameter": 0.91, "slope_cm-1_per_GPa": 4.8, "kinetic_energy_and_motion": "O 85%; stretches Ge–O"}, {"frequency_cm-1": 795, "symmetry": "B2g", "allowed_in": "Raman", "gruneisen_parameter": 0.9, "slope_cm-1_per_GPa": 4.8, "kinetic_energy_and_motion": "O 85%; stretches Ge–O"}, {"frequency_cm-1": 795, "symmetry": "B3g", "allowed_in": "Raman", "gruneisen_parameter": 0.91, "slope_cm-1_per_GPa": 4.9, "kinetic_energy_and_motion": "O 86%; stretches Ge–O"}, {"frequency_cm-1": 795, "symmetry": "B1u", "allowed_in": "infrared", "gruneisen_parameter": 0.92, "slope_cm-1_per_GPa": 4.9, "kinetic_energy_and_motion": "O 86%; stretches Ge–O"}, {"frequency_cm-1": 829, "symmetry": "B3u", "allowed_in": "infrared", "gruneisen_parameter": 0.93, "slope_cm-1_per_GPa": 5.2, "kinetic_energy_and_motion": "O 83%; stretches Ge–O and Al–O"}, {"frequency_cm-1": 844, "symmetry": "Ag", "allowed_in": "Raman", "gruneisen_parameter": 0.88, "slope_cm-1_per_GPa": 5.0, "kinetic_energy_and_motion": "O 91%; stretches Ge–O and Al–O"}, {"frequency_cm-1": 851, "symmetry": "B2u", "allowed_in": "infrared", "gruneisen_parameter": 0.86, "slope_cm-1_per_GPa": 4.9, "kinetic_energy_and_motion": "O 90%; stretches Ge–O and Al–O"}, {"frequency_cm-1": 856, "symmetry": "Ag", "allowed_in": "Raman", "gruneisen_parameter": 0.73, "slope_cm-1_per_GPa": 4.2, "kinetic_energy_and_motion": "O 96%; stretches Ge–O"}, {"frequency_cm-1": 866, "symmetry": "B3u", "allowed_in": "infrared", "gruneisen_parameter": 0.76, "slope_cm-1_per_GPa": 4.4, "kinetic_energy_and_motion": "O 94%; stretches Ge–O"}, {"frequency_cm-1": 872, "symmetry": "B2u", "allowed_in": "infrared", "gruneisen_parameter": 0.85, "slope_cm-1_per_GPa": 5.0, "kinetic_energy_and_motion": "O 84%; stretches Al–O and Ge–O"}, {"frequency_cm-1": 880, "symmetry": "B1g", "allowed_in": "Raman", "gruneisen_parameter": 0.73, "slope_cm-1_per_GPa": 4.3, "kinetic_energy_and_motion": "O 87%; stretches Ge–O and Al–O"}, {"frequency_cm-1": 892, "symmetry": "B1g", "allowed_in": "Raman", "gruneisen_parameter": 0.79, "slope_cm-1_per_GPa": 4.7, "kinetic_energy_and_motion": "O 87%; stretches Ge–O"}, {"frequency_cm-1": 992, "symmetry": "Ag", "allowed_in": "Raman", "gruneisen_parameter": 0.82, "slope_cm-1_per_GPa": 5.5, "kinetic_energy_and_motion": "O 95%; stretches Ge–O"}, {"frequency_cm-1": 1005, "symmetry": "B1g", "allowed_in": "Raman", "gruneisen_parameter": 0.81, "slope_cm-1_per_GPa": 5.5, "kinetic_energy_and_motion": "O 93%; stretches Ge–O"}], "bulk_modulus_GPa": 149, "percent_change_of_axes_for_1_percent_of_volume": {"a": 0.43, "b": 0.35, "c": 0.22}}, "structure": {"cell": {"a": 7.933, "b": 8.049, "c": 5.664}, "sites": [["Al", "4e", 0, 0, 0.2431], ["Al", "4g", 0.1287, 0.3621, 0], ["Ge", "4g", 0.2461, 0.7531, 0], ["O", "4g", 0.0717, 0.1387, 0], ["O", "4g", 0.0973, 0.5969, 0], ["O", "4g", 0.4328, 0.6359, 0], ["O", "8h", 0.2281, 0.8775, 0.2511]], "relaxed_in": "r²SCAN", "starting_structure": "a calculated one from the Alexandria database"}, "ground_state": {"method": "r²SCAN", "program": "dft", "energy_above_hull_meV_per_atom": 22, "magnetic_order": "none"}, "notes_on_the_results": {"notes": ["The lowest frequency is too near zero to tell whether the crystal would distort, since for such a vibration a real one under 30 cm⁻¹ can't be told from an imaginary one.", "Its harmonic spectrum, by frozen waves, has a mode of 26i cm⁻¹ at Γ, so the crystal may distort at 0 K, and all of this is for the undistorted structure.", "The remaining notes are on the crystal's structure and ground state.", "The crystal lies 22 meV per atom above another structure of this formula, one built by analogy with a form of Al₂SiO₅, in space group P-1."]}, "run_times": {"this_property": ["r²SCAN relaxation in a fixed cell, 6 runs (32 atoms, 120 k-points): from 13 s (2 steps) to 33 s (5 steps) on 16 vCPUs (AMD EPYC), summing to 2.2 min.", "r²SCAN DFPT Γ-point phonons with their ground state, 3 runs (32 atoms, 24 k-points): 46 to 51 s each on 16 vCPUs (AMD EPYC), summing to 2.5 min.", "Together these used 75 vCPU-minutes."]}}